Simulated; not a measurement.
{"formula": "C14H12N4O4", "space_group": "P-1", "property": "spin–orbit splittings at the band edges", "method": {"name": "r²SCAN with spin–orbit coupling", "program": "dft", "known_error": "In our tests on 11 semiconductors with no atom heavier than tellurium, r²SCAN's split-off energies were typically 5% under the measured ones (in Carrier and Wei, arXiv:cond-mat/0403409), while its gaps are usually too narrow, and its spin splittings have had only one test against measurement (Sakano et al., arXiv:1205.3005)."}, "notes": ["The bands, and so the gap, were made self-consistent with spin–orbit coupling, with no atom moved.", "The crystal has an inversion, which with time reversal keeps every level twofold, so no band's spins are split.", "Coordinates of k are in the reciprocal axes of the conventional cell."], "caution": "The crystal's structure or ground state is in some doubt; see the notes after the results.", "structure": {"cell": {"a": 7.803, "b": 8.444, "c": 10.63, "alpha": 94.93, "beta": 104.65, "gamma": 103.64}, "sites": [["C", "2i", 0.0177, 0.2577, 0.3581], ["C", "2i", 0.0292, 0.8251, 0.3154], ["C", "2i", 0.0435, 0.2791, 0.4973], ["C", "2i", 0.1226, 0.3723, 0.1804], ["C", "2i", 0.1371, 0.3832, 0.3155], ["C", "2i", 0.1471, 0.2813, 0.7707], ["C", "2i", 0.1746, 0.4095, 0.5847], ["C", "2i", 0.1683, 0.9686, 0.1571], ["C", "2i", 0.2331, 0.9524, 0.5045], ["C", "2i", 0.268, 0.5185, 0.4046], ["C", "2i", 0.2882, 0.5339, 0.5395], ["C", "2i", 0.2893, 0.0162, 0.4042], ["C", "2i", 0.3814, 0.6385, 0.3547], ["C", "2i", 0.4113, 0.7232, 0.9608], ["H", "2i", 0.0732, 0.0424, 0.124], ["H", "2i", 0.1389, 0.3181, 0.8693], ["H", "2i", 0.1289, 0.8525, 0.0903], ["H", "2i", 0.2555, 0.2175, 0.7757], ["H", "2i", 0.2915, 0.9797, 0.6092], ["H", "2i", 0.3079, 0.0366, 0.1628], ["H", "2i", 0.279, 0.6422, 0.9601], ["H", "2i", 0.2851, 0.8222, 0.811], ["H", "2i", 0.3983, 0.684, 0.7113], ["H", "2i", 0.4073, 0.1137, 0.4054], ["H", "2i", 0.4558, 0.8225, 0.0448], ["H", "2i", 0.4874, 0.348, 0.0286], ["O", "2i", 0.1022, 0.864, 0.7207], ["O", "2i", 0.1949, 0.4302, 0.7161], ["O", "2i", 0.4014, 0.7894, 0.8408], ["O", "2i", 0.4154, 0.6606, 0.6207], ["N", "2i", 0.0693, 0.8325, 0.4468], ["N", "2i", 0.1118, 0.363, 0.069], ["N", "2i", 0.1628, 0.9341, 0.2881], ["N", "2i", 0.4705, 0.735, 0.3098]], "relaxed_in": "r²SCAN+rVV10", "starting_structure": "a measured one from the Crystallography Open Database"}, "values": {"r²SCAN_gap_without_the_coupling_eV": 1.82, "r²SCAN_gap_with_the_coupling_eV": 1.82, "valence_top_at": "zone-boundary point k = (−0.5, 0.5, 0.5)", "conduction_bottom_at": "zone-boundary point k = (0, 0, 0.5)", "valence_spin_splitting_meV": 0, "valence_spin_splitting_coefficient_α_eV_Å": 0, "conduction_spin_splitting_meV": 0, "conduction_spin_splitting_coefficient_α_eV_Å": 0}, "ground_state": {"method": "r²SCAN+rVV10", "program": "dft", "energy_above_hull_meV_per_atom": 306, "magnetic_order": "none"}, "notes_on_the_results": {"notes": ["Without the coupling, neither edge is a threefold level that lies clear of the other bands, so no split-off energy is given.", "The remaining notes are on the crystal's structure and ground state.", "In our tests on crystals of molecules, so narrow a gap in r²SCAN+rVV10 was typically 25 to 40% narrower than HSE06's, which may itself be too narrow."]}, "run_times": {"this_property": ["r²SCAN single point, 2 runs (68 atoms): 16 s (18 k-points) and 69 s (72 k-points) on 16 vCPUs (Intel Xeon).", "r²SCAN single point with band energies, 3 runs (68 atoms, 18 k-points): from 23 s (bands at 30 k-points) to 57 s (bands at 78 k-points) on 16 vCPUs (Intel Xeon), summing to 1.9 min.", "r²SCAN+SOC single point with band energies (68 atoms, 18 k-points, with a search for the band edges over many further k-points): 51 s on 16 vCPUs (Intel Xeon).", "Together these used 67 vCPU-minutes."]}}